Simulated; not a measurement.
{"formula": "UFeGa5", "space_group": "P4/mmm", "property": "surface energy and work function", "of": {"face": "(1 1 2)", "termination": "2 Ga, with UFeGa at 0.27 Å beneath it as cut"}, "method": {"name": "r²SCAN on a slab", "program": "dft", "known_error": "In our r²SCAN tests on four faces of Fe and Ni, work functions were 0.25 to 1.0 eV too low, and Fe's mean surface energy matched measurement; other magnets' are untested."}, "notes": ["Its f electrons can settle in other orbitals than the crystal's, which isn't checked directly. In our tests that moved a metal's surface energy by about 0.1 J/m², and made an oxide's far too high.", "The surface stress is rough: in our test on one face of a metal, it went from 0.8 to 1.9 N/m with the mesh and the thickness.", "The moments are sizes, for each element's outermost atoms, however deep those lie. Each is within a sphere whose radius is about 0.4 of its atom's shortest bond, so a change in that bond at the face changes the value by that alone.", "The cut breaks 18.3 Ga–Ga (2.62 to 3.00 Å), 11.0 U–Ga (2.99 to 3.00 Å) and 7.3 Fe–Ga (2.49 Å) bonds per nm², for the two new faces together.", "The slab is bare and stoichiometric. A learned potential (PET-OMat) chose its cut and starting positions, from which r²SCAN relaxed it. A reconstruction may have been missed, and no other thickness was tried.", "The values leave out spin–orbit coupling.", "The remaining notes are on the crystal's structure and ground state.", "A partly filled 5f shell has several states in r²SCAN, and a calculation can end in one that is up to 0.1 eV per atom above the lowest, with another gap and another ranking of the magnetic orders. In our tests, r²SCAN's volumes for metals with moments on uranium ran from 4% too small to 7% too large.", "DFT can miss strong correlation in the 5f bands of uranium, so the real states at the Fermi level may be quite different.", "r²SCAN can give a metal moments that are too large, or that the real one lacks, and can choose the wrong order."], "caution": "Some of these results are doubtful; see the notes after them.", "structure": {"cell": {"a": 4.249, "c": 6.833}, "sites": [["U", "1a", 0, 0, 0], ["Fe", "1b", 0, 0, 0.5], ["Ga", "1c", 0.5, 0.5, 0], ["Ga", "4i", 0, 0.5, 0.3086]], "relaxed_in": "r²SCAN", "starting_structure": "a calculated one from the Materials Project", "slab": {"atoms": 42, "thickness_A": 13.5, "surface_cell": {"a": 6.01, "b": 9.1, "gamma": 90.0}}}, "values": {"surface_energy_J_per_m2": 1.54, "work_function_eV": 4.0, "tensile_surface_stress_averaged_over_directions_N_per_m": 0.7, "outer_atoms_move_out_from_slab_middle_A": {"Ga": 0.03}, "moment_within_spheres_of_topmost_atoms_μB": {"Fe": 2.35, "U": 2.4}, "their_moment_within_spheres_in_the_crystal_μB": {"Fe": 2.26, "U": 2.22}}, "ground_state": {"method": "r²SCAN", "program": "dft", "energy_above_hull_meV_per_atom": 0, "magnetic_order": "antiferromagnetic", "kind_of_order_is_decided_in_this_method": false}, "notes_on_the_results": {"notes": ["The slab was started in the crystal's magnetic order, and no other was tried, but the spins of some Fe atoms near a face turned over.", "The final run, on a finer mesh than the relaxation's, leaves forces of up to 0.19 eV/Å, so the moves are rough.", "The remaining notes are on the crystal's structure and ground state.", "The ground state's moments on uranium are the spins alone, without the orbital moments that spin–orbit coupling brings. The real moments on uranium, and their order, may be quite different, and in many such metals they vanish.", "Its orders lie further apart than couplings of spins could put them, mostly by their fillings of the 5f orbitals, so the order is in doubt."]}, "run_times": {"this_property": ["The learned potential PET-OMat, first guess at the structure, which DFT may not use (14 atoms): 8 s on 4 vCPUs (AMD EPYC).", "The learned potential PET-OMat, screening and relaxations of candidate slabs, 3 runs (at most 96 atoms): from 59 s (1 face) to 3.9 min (13 faces) on 16 vCPUs, summing to 6.1 min.", "r²SCAN relaxation in a fixed cell, 3 runs (spin-polarised, cell with vacuum): from 2.1 min (28 atoms, 36 k-points, 12 steps) to 9.8 min (42 atoms, 24 k-points, 10 steps) on 16 vCPUs (AMD EPYC), summing to 18 min.", "r²SCAN single point, 6 runs (spin-polarised): from 24 s (14 atoms, 810 k-points) to 4.5 min (42 atoms, 54 k-points, cell with vacuum) on 16 vCPUs, summing to 12 min.", "Together these used 9.5 vCPU-hours.", "These runs were for 3 cuts of its faces together."]}}